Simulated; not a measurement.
{"formula": "Pd6Ag3Sb", "space_group": "P2_1/m", "property": "Mössbauer parameters", "of": {"nucleus": "121Sb"}, "method": {"name": "r²SCAN", "program": "dft", "known_error": "In our tests its isomer shifts missed 16 measured ones by 0.5 mm/s on average, and its quadrupole couplings missed 83 measured ones of various elements, three of them Sb's, by 10% in the median."}, "notes": ["The parameters are for atoms at rest. Velocities are for the γ ray of 37.13 keV. The coupling is eQVzz, for the ground level's tabulated quadrupole moment Q of −543 mb (Stone, IAEA, INDC(NDS)-0833, 2021).", "The isomer shift is against InSb, from the density at the nucleus by a straight line that is fitted to the measured shifts of 16 sites. In our tests that line put InSb itself at +0.47 mm/s, and not at zero. How well it ranks similar crystals hasn't been tested.", "Spin–orbit coupling is left out, which can move the gradients at and beside Sb. In our tests it moved some heavy elements' by next to nothing, and Bi's in Bi₂Se₃ by over half."], "values": {"sites": {"Sb": {"isomer_shift_mm_per_s": 1.17, "quadrupole_coupling_mm_per_s": 3.81, "Vzz_1e21_V_per_m2": -8.68, "asymmetry": 0.61, "Vzz_axis": "at 24° to its shortest bond (to Pd)"}}}, "structure": {"cell": {"a": 8.746, "b": 4.099, "c": 9.103, "beta": 94.63}, "sites": [["Pd", "2e", 0.0454, 0.25, 0.402], ["Pd", "2e", 0.2586, 0.25, 0.0044], ["Pd", "2e", 0.3368, 0.25, 0.3128], ["Pd", "2e", 0.4544, 0.25, 0.5973], ["Pd", "2e", 0.6252, 0.25, 0.177], ["Pd", "2e", 0.8634, 0.25, 0.7932], ["Ag", "2e", 0.1605, 0.25, 0.7026], ["Ag", "2e", 0.7506, 0.25, 0.4914], ["Ag", "2e", 0.945, 0.25, 0.0995], ["Sb", "2e", 0.5812, 0.25, 0.8649]], "relaxed_in": "r²SCAN", "starting_structure": "a calculated one from the Alexandria database"}, "ground_state": {"method": "r²SCAN", "program": "dft", "energy_above_hull_meV_per_atom": 18, "magnetic_order": "none"}, "notes_on_the_results": {"notes": ["By Löwdin's projections, Sb's valence shell holds 1.57 s and 3.17 p electrons, of which the p orbital along the axis of Vzz holds 1.12 electrons, and the two across it 1.03 each on average. These counts move charge from anions to cations, so they compare only between sites with like neighbours, and to about 0.03 electron. In our tests an imbalance of under 0.2 electron followed the gradient poorly. In a few test crystals an s electron was worth about −19 mm/s of shift, and a p electron +1."]}, "run_times": {"this_property": ["r²SCAN single point with electric field gradients, 2 runs (20 atoms): 58 s (300 k-points) and 92 s (616 k-points) on 16 vCPUs (Intel Xeon).", "r²SCAN single point (20 atoms, 300 k-points): 78 s on 16 vCPUs (Intel Xeon).", "Together these used 61 vCPU-minutes."]}}